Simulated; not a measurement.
{"property": "core-level binding energies and their shifts (XPS)", "surface": "bare TiN(100)", "species": "Si(OEt)4 (tetraethoxysilane), adsorbed whole. Its Si is bonded to 1 N of the surface; 4 of its O are each bonded to 1 Ti of the surface.", "structure_from": "r²SCAN+rVV10 in our DFT code relaxed it, after a search with a learned potential. It's the lowest structure found in which the adsorbate stays whole, and its reactions, which may lead lower, weren't searched for. In that functional it lies at -2.72 eV from the clean slab and the free adsorbate.", "series": ["Core levels after adsorption of the compounds SiX4 on bare TiN(100), changing the ligands", "Core levels after adsorption of Si(OEt)4 on the metals, nitrides and oxides that meet in selective deposition, changing the surface"], "slab": "The slab was cut from the bulk crystal, with 4 atomic layers. The lowest 2 are held at the bulk's places. Here its cell has 52 Ti, 52 N, Si, 8 C, 4 O and 20 H in all, on 1.16 nm², which makes 0.86 of the added species per nm².", "definition": "A binding energy is the energy that takes one electron out of that atom's core shell, with the other electrons relaxed and the nuclei held, as in the main line of an X-ray photoelectron spectrum (XPS). It counts from the Fermi level. For a shift from a gas, the clean face's work function is added. A shift is this line less the other, so that a positive one is a higher binding energy. Its initial-state part is the change in the depth of the shell's Kohn–Sham level without a hole, and its final-state part is the rest, which is negative where the hole is better screened. Satellites, multiplets and vibrations are left out.", "method": "Plane-wave PAW DFT in VASP 6.6.1, in r²SCAN, RPBE and PBEsol, all on that one structure, with a cutoff of 450 eV, real-space projectors, Gaussian smearing of 0.15 eV, a Γ-centred 3×3 mesh, and the Coulomb kernel cut off across the vacuum. The PAW files are Ti_sv, N_GW, Si_GW, C, O and H. Each energy is the difference of two self-consistent total energies, with and without the hole (ΔSCF). The hole is spherical and has no spin, and the rest of the core is frozen. The runs have no spin. The electron goes to the Fermi level. Our own classical correction, for a charge and its mirror image with the calculated dipole, takes out the repulsion of the hole's periodic images. Charges are Bader's, from critic2, and count the hole's own. They're only a rough guide to a shift, since a hole makes its atom's basin swell, and the border between two atoms of one element moves easily. So a species' gain of Bader electrons overstates what the hole draws from the slab, most of all where its atom is bonded to the surface. A bond here is a distance within about 0.4 Å of the sum of two covalent radii.", "scale": "The calculation gives only differences, so each functional is made to match one measured line of each element, which no shift depends on: Si 2p3/2 at 107.1 eV in SiH4 gas (our estimate from the 107.3 eV that Ozaki et al., 2016 give for Si 2p, which we take for the doublet's centre); O 1s at 539.9 eV in H2O gas (as given by Ozaki et al., 2016); C 1s at 290.84 eV in CH4 gas (as given by Wang and Chong, 2025); Ti 2p3/2 at 453.8 eV from the Fermi level in titanium (as given by the X-Ray Data Booklet); N 1s at 405.52 eV in NH3 gas (as given by Jana and Herbert, 2023).", "known_errors": "Our lab check was on faces of metals, clean and with atoms or small molecules. r²SCAN missed 19 measured shifts of the substrate's own top atoms by 0.07 eV on average, or 20% of their mean size (RPBE by 0.06 eV and PBEsol by 0.06 eV), and by 0.1 at most, and had the right sign in 15 of the 15 of 0.2 eV or more. It missed 34 binding energies by 0.20 eV on average, or 0.05% (RPBE by 0.26 eV and PBEsol by 0.27 eV), and by 0.7 at most. In a change of those from one species or surface to another it missed by 0.29 eV, or 23% of the changes' mean size. That met our own marks. It had no case like this one, with such a species on this sort of substrate, so these values' errors may be larger. The scale of Ti is set in a metallic crystal, and carries over to other materials less well. On such scales r²SCAN's binding energies of gases were off from measurements by -0.1 to +0.1 eV for Sn, -1.2 to -0.3 eV for Ti, -1.1 to -0.3 eV for Cr, +0.3 to +0.4 eV for Fe and +0.2 to +0.9 eV for Co (at most 0.3%), and no other element was tested. A distance between such a line and another element's has that error too, and shifts between like compounds should be surer. On the molecules by which we chose the PAW files, r²SCAN's shifts differed on average from those of all-electron PySCF, whose whole core relaxes, by 0.18 eV for Si (7%; 6 molecules; 0.11 eV in the final-state part alone), 0.03 eV for O (2%; 8 molecules; 0.05 eV in the final-state part alone), 0.05 eV for C (1%; 10 molecules; 0.03 eV in the final-state part alone), 0.09 eV for Ti (3%; 3 molecules; 0.10 eV in the final-state part alone) and 0.04 eV for N (1%; 8 molecules; 0.02 eV in the final-state part alone). In tests on Al, Cu or Ru, a line moved by 0.02 eV on average and 0.07 at most with the holes twice as far apart, at the same coverage (6 holes, in PBEsol); by 0.01 eV on average and 0.02 at most with a finer k-mesh (6 holes, in PBEsol); by 0.04 eV on average and 0.14 at most with a cutoff of 600 eV and exact projectors (6 holes, in r²SCAN). At the top of a tall species the holes' distance moved one by 0.11 eV. No thicker slab of a metal was tested. No shift of a surface species from a free molecule was checked against measurements, and such a one also has the error of the face's vacuum level. The lines are for this coverage, and include the field of the species in the other cells. In three PBEsol tests outside metals, a quarter of the coverage moved a line by 0.14 to 0.37 eV, or 14 to 27% of the species' change to the vacuum level. A line also depends on its structure: bonds 0.02 Å shorter moved one molecule's Hf 4f by 0.22 eV.", "substrate": {"about": "Its own lines are of a hole in a supercell of 128 atoms of the bulk crystal, at the slab's calculated lattice. The scales' crystals have lattices of their own, so even a pure metal's line can differ a little from the one that sets its scale.", "binding_energy_eV": {"Ti 2p3/2": {"r²SCAN": 454.73, "RPBE": 454.75, "PBEsol": 454.76}, "N 1s": {"r²SCAN": 397.22, "RPBE": 397.22, "PBEsol": 397.43}}, "clean_face's_work_function_eV": {"r²SCAN": 2.71, "RPBE": 2.63, "PBEsol": 2.91}, "work_function_with_the_species_in_r²SCAN_eV": 2.07}, "lines": [{"line": "Si 2p3/2", "atom": "Si1", "which_is": "Si in Si(OEt)4, bonded to 4 O, and to N of the surface", "atoms_like_it_with_itself": 1, "bond_lengths_ang": {"O": [1.75, 1.75, 1.75, 1.76], "surface N": [1.72]}, "height_over_the_clean_face's_outermost_heavy_atom_ang": 1.8, "doubt": "With a hole in every cell the work function is under 2 eV, so the species probably draws too many electrons. In one such test, putting the holes twice as far apart cut those by 30%, and the line by 0.11 eV.", "binding_energy_eV": {"r²SCAN": 103.27, "RPBE": 103.03, "PBEsol": 102.94}, "shifts": [{"from": "free Si(OEt)4's Si bonded to 4 O", "eV": {"r²SCAN": -1.53, "RPBE": -1.65, "PBEsol": -1.51}, "initial-state_part_in_r²SCAN_eV": 1.07, "final-state_part_in_r²SCAN_eV": -2.6}], "in_r²SCAN": {"bader_charge_without_and_with_the_hole_e": [3.17, 3.01], "species'_gain_of_bader_electrons_with_the_hole": 0.82, "correction_for_the_hole's_images_already_included_eV": 0.0}}, {"line": "O 1s", "atom": "O2", "which_is": "O in Si(OEt)4, bonded to C and Si, and to Ti of the surface", "atoms_like_it_with_itself": 4, "bond_lengths_ang": {"C": [1.43], "Si": [1.75], "surface Ti": [2.22]}, "height_over_the_clean_face's_outermost_heavy_atom_ang": 2.1, "doubt": "With a hole in every cell the work function is under 2 eV, so the species probably draws too many electrons. In one such test, putting the holes twice as far apart cut those by 30%, and the line by 0.11 eV.", "binding_energy_eV": {"r²SCAN": 533.19, "RPBE": 533.02, "PBEsol": 533.11}, "shifts": [{"from": "free Si(OEt)4's O bonded to C and Si", "eV": {"r²SCAN": -1.66, "RPBE": -1.78, "PBEsol": -1.65}, "initial-state_part_in_r²SCAN_eV": 0.51, "final-state_part_in_r²SCAN_eV": -2.17}], "in_r²SCAN": {"bader_charge_without_and_with_the_hole_e": [-1.37, -0.82], "species'_gain_of_bader_electrons_with_the_hole": 0.46, "range_of_the_like_atoms'_initial-state_shifts_from_this_one_eV": [0.0, 0.06], "correction_for_the_hole's_images_already_included_eV": -0.02}}, {"line": "C 1s", "atom": "C3", "which_is": "C in Si(OEt)4, bonded to 2 H, O and C", "atoms_like_it_with_itself": 4, "bond_lengths_ang": {"H": [1.09, 1.1], "O": [1.43], "C": [1.51]}, "height_over_the_clean_face's_outermost_heavy_atom_ang": 3.0, "doubt": "With a hole in every cell the work function is under 2 eV, so the species probably draws too many electrons. In one such test, putting the holes twice as far apart cut those by 30%, and the line by 0.11 eV.", "binding_energy_eV": {"r²SCAN": 287.74, "RPBE": 287.55, "PBEsol": 287.5}, "shifts": [{"from": "free Si(OEt)4's C bonded to 2 H, O and C", "eV": {"r²SCAN": -1.55, "RPBE": -1.7, "PBEsol": -1.59}, "initial-state_part_in_r²SCAN_eV": 0.41, "final-state_part_in_r²SCAN_eV": -1.96}], "in_r²SCAN": {"bader_charge_without_and_with_the_hole_e": [0.53, -0.58], "species'_gain_of_bader_electrons_with_the_hole": 0.59, "range_of_the_like_atoms'_initial-state_shifts_from_this_one_eV": [-0.06, 0.05], "correction_for_the_hole's_images_already_included_eV": -0.01}}, {"line": "C 1s", "atom": "C4", "which_is": "C in Si(OEt)4, bonded to 3 H and C", "atoms_like_it_with_itself": 4, "bond_lengths_ang": {"H": [1.09, 1.09, 1.09], "C": [1.51]}, "height_over_the_clean_face's_outermost_heavy_atom_ang": 3.4, "doubt": "With a hole in every cell the work function is under 2 eV, so the species probably draws too many electrons. In one such test, putting the holes twice as far apart cut those by 30%, and the line by 0.11 eV.", "binding_energy_eV": {"r²SCAN": 286.32, "RPBE": 286.17, "PBEsol": 286.12}, "shifts": [{"from": "free Si(OEt)4's C bonded to 3 H and C", "eV": {"r²SCAN": -1.4, "RPBE": -1.58, "PBEsol": -1.41}, "initial-state_part_in_r²SCAN_eV": 0.44, "final-state_part_in_r²SCAN_eV": -1.84}], "in_r²SCAN": {"bader_charge_without_and_with_the_hole_e": [0.06, -1.16], "species'_gain_of_bader_electrons_with_the_hole": 0.66, "range_of_the_like_atoms'_initial-state_shifts_from_this_one_eV": [-0.03, 0.29], "correction_for_the_hole's_images_already_included_eV": 0.0}}, {"line": "Ti 2p3/2", "atom": "Ti5", "which_is": "surface Ti bonded to 5 N, and to O of the species", "atoms_like_it_with_itself": 4, "bond_lengths_ang": {"N": [2.01, 2.05, 2.12, 2.14, 2.24], "species O": [2.23]}, "height_over_the_clean_face's_outermost_heavy_atom_ang": -0.1, "binding_energy_eV": {"r²SCAN": 454.83, "RPBE": 454.83, "PBEsol": 454.83}, "shifts": [{"from": "the substrate's own line", "eV": {"r²SCAN": 0.1, "RPBE": 0.07, "PBEsol": 0.08}, "initial-state_part_in_r²SCAN_eV": 0.2, "final-state_part_in_r²SCAN_eV": -0.1}], "in_r²SCAN": {"bader_charge_without_and_with_the_hole_e": [1.86, 1.49], "correction_for_the_hole's_images_already_included_eV": 0.0}}, {"line": "N 1s", "atom": "N6", "which_is": "surface N bonded to 5 Ti, and to Si of the species", "atoms_like_it_with_itself": 1, "bond_lengths_ang": {"Ti": [2.19, 2.23, 2.24, 2.24, 2.24], "species Si": [1.72]}, "height_over_the_clean_face's_outermost_heavy_atom_ang": 0.0, "doubt": "With a hole in every cell the work function is under 2 eV, so the species probably draws too many electrons. In one such test, putting the holes twice as far apart cut those by 30%, and the line by 0.11 eV.", "binding_energy_eV": {"r²SCAN": 397.43, "RPBE": 397.4, "PBEsol": 397.6}, "shifts": [{"from": "the substrate's own line", "eV": {"r²SCAN": 0.21, "RPBE": 0.18, "PBEsol": 0.16}, "initial-state_part_in_r²SCAN_eV": -0.23, "final-state_part_in_r²SCAN_eV": 0.44}], "in_r²SCAN": {"bader_charge_without_and_with_the_hole_e": [-2.03, -1.62], "correction_for_the_hole's_images_already_included_eV": 0.0}}], "agreement_of_the_functionals": {"shifts_whose_sign_they_agree_on": 5, "shifts_whose_sign_they_disagree_on": 0, "other_shifts_within_0.1_eV_of_zero_in_one_or_more": 1, "their_mean_span": "0.11 eV, or 10% of the shifts' mean size"}, "clean_face's_top_atoms'_binding_energies_in_r²SCAN_eV": ["N bonded to 5 Ti, 0.0 Å deep: 396.83", "Ti bonded to 5 N, 0.2 Å deep: 454.80", "N bonded to 6 Ti, 2.2 Å deep: 397.44", "Ti bonded to 6 N, 2.2 Å deep: 454.55"], "structure": {"about": "In Å, with z along the outward normal. The atoms with lines are numbered, and the rest of the species and the slab's nearest atoms follow.", "cell_ang": [[10.77, 0.0, 0.0], [0.0, 10.77, 0.0], [0.0, 0.0, 22.0]], "atoms": ["Si1 0.00 0.00 0.00", "O2 1.70 0.32 0.29", "C3 2.54 -0.32 1.25", "C4 -0.50 3.68 1.66", "Ti5 -2.19 -0.42 -1.87", "N6 0.00 0.01 -1.72", "C -3.60 -0.58 1.74", "C -2.53 0.37 1.24", "O -1.70 -0.31 0.30", "H -3.15 -1.46 2.21", "H -4.23 -0.91 0.91", "H -4.23 -0.07 2.47", "H -1.92 0.73 2.07", "H -2.97 1.25 0.76", "C 3.63 0.65 1.68", "H 4.25 0.18 2.44", "H 4.26 0.92 0.83", "H 3.19 1.56 2.10", "H 2.97 -1.23 0.81", "H 1.94 -0.62 2.11", "C 0.39 2.53 1.25", "O -0.32 1.69 0.33", "H -0.78 4.27 0.78", "H -1.41 3.32 2.14", "H 0.03 4.33 2.36", "H 1.31 2.88 0.78", "H 0.67 1.93 2.12", "C -0.31 -2.28 2.60", "C -0.43 -2.61 1.12", "O 0.32 -1.70 0.32", "H -0.67 -1.27 2.80", "H -0.91 -2.98 3.19", "H 0.72 -2.35 2.94", "H -0.01 -3.60 0.92", "H -1.47 -2.61 0.81", "N -4.16 -0.83 -1.77", "N -2.07 -0.40 -3.92", "N -2.50 1.68 -1.82", "N -1.67 -2.49 -1.83", "Ti 0.00 0.01 -3.92", "Ti 2.20 0.44 -1.86", "Ti 0.43 -2.18 -1.87", "Ti -0.43 2.20 -1.86", "N -0.84 4.17 -1.77", "N 4.16 0.85 -1.77", "N 1.67 2.52 -1.82", "N -8.26 -1.66 -1.82", "Ti -4.12 -0.82 -3.94", "N 0.84 -4.15 -1.76", "Ti -3.73 -2.91 -1.95", "Ti -4.58 1.27 -1.95", "Ti -2.46 1.66 -3.94", "Ti -1.64 -2.45 -3.94", "N 0.41 -2.06 -3.92", "N 2.07 0.42 -3.92", "N -0.41 2.08 -3.92", "Ti -6.18 -1.24 -1.95", "Ti 1.26 4.60 -1.95", "Ti -1.25 -4.57 -1.95"]}, "run_times": ["the ground state of a slab in VASP, in PBEsol and then RPBE and then r²SCAN (137 atoms): 4,178 s on 16 vCPUs (AMD EPYC).", "a core hole of a slab in VASP, in PBEsol and then RPBE and then r²SCAN, 6 runs (137 atoms): 2,897 to 5,169 s each on 16 vCPUs (AMD EPYC, Intel Xeon)."]}